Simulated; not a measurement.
{"formula": "Cu3SbSe4", "space_group": "I-42m", "property": "an insulator's band gap by Slater's half-occupation idea, a semilocal stand-in for GW", "method": {"name": "the DFT-1/2 method, starting from the crystal as relaxed in r²SCAN", "program": "VASP 6.6.1; Quantum ESPRESSO 7.5 for the free atoms' tabulated potentials", "run_in": "PBEsol-1/2", "in_general": "Ferreira, Marques and Teles's method (2008) adds to PBEsol the change in an atom's potential on losing half an electron, cut off to give the widest gap. It is self-consistent, without spin–orbit coupling. Against Tran and Blaha's measured gaps (2017), ours average 0.3 eV too wide for 32 semiconductors (at worst 1.0), and too narrow for five wide-gap oxides (0.5), seven wide-gap halides (1.0), and copper(I) oxide and halides (0.9). Quantum ESPRESSO's atomic code gives that change in the potential, and VASP the levels. Our own scripts trim the change, add it to the PAW data, choose the shells and radii, and find the band edges.", "caveats": ["Its base functional and its rule for d shells were kept here partly because the alternatives overshot measured gaps further, and this crystal may have been among those compared."]}, "caution": "Some of these results are doubtful; see the notes after them.", "values": {"band_gap_in_PBEsol-1/2_in_eV": 0, "excess_of_the_least_direct_gap_over_the_band_gap_in_PBEsol-1/2_in_eV": null}, "structure": {"cell": {"a": 5.664, "c": 11.286}, "sites": [["Cu", "2a", 0, 0, 0], ["Cu", "4d", 0, 0.5, 0.25], ["Sb", "2b", 0, 0, 0.5], ["Se", "8i", 0.2343, 0.2343, 0.1337]], "relaxed_in": "r²SCAN", "starting_structure": "a measured one from the Crystallography Open Database"}, "notes_on_the_results": {"notes": ["Band gap in PBEsol-1/2, by VASP, on the structure that r²SCAN gave: none, as the valence and conduction bands overlap, by at least 0.25 eV.", "In plain PBEsol, the valence top's projection on the atoms' orbitals is 53% Cu d and 44% Se p. Half an electron was taken from Cu 3d.", "The radii were scanned on a coarser k-mesh, where plain PBEsol gives no gap, and its bands overlap by at least 0.49 eV. With Cu 3d's potential cut off at any of 8 radii from 0.49 to 2.74 Å, there is no gap. With Se 4p's potential cut off at any of 9 radii from 0.47 to 3.11 Å, there is no gap, so it was left out.", "With the correction, the projection is 51% Se p and 43% Cu d at the valence top, and 50% Se p, 22% Sb s and 12% Cu d at the conduction bottom. Both edges have much Se p in them. The correction lowers all of a shell's orbitals alike, so the method is unreliable for such a gap.", "Band gap in r²SCAN itself, by our DFT code in the ground state: none, as the valence and conduction bands overlap, by at least 0.48 eV. The valence bands' top is at Γ, and the conduction bands' bottom at a point near k = (0.51, 0.49, 0.13). The bands cross or nearly do, for instance at Γ. Here k is in the reciprocal axes of the conventional cell."], "on_the_method": {"caveats": ["With the correction, the projection is 51% Se p and 43% Cu d at the valence top, and 50% Se p, 22% Sb s and 12% Cu d at the conduction bottom. Both edges have much Se p in them. The correction lowers all of a shell's orbitals alike, so the method is unreliable for such a gap."]}}, "run_times": {"this_calculation": ["VASP, PBEsol-1/2 ground state and band-edge search, with the coarser runs that choose the correction (8 atoms, 147 k-points): 12 min on 16 vCPUs (Intel Xeon)."]}}